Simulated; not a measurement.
{"formula": "Sr2FeScO5", "space_group": "Cmc2_1", "property": "lattice thermal conductivity", "of": {"temperature_K": 600}, "method": {"name": "the phonons' Boltzmann equation with three-phonon, four-phonon and isotope scattering but none by spins, and wave-like tunnelling between branches, on forces from r²SCAN+U", "program": "The DFT code, phono3py 4.13 and FourPhonon 1.3, with our own scripts for the force constants", "known_error": "In our test of r²SCAN near 300 K on 7 crystals with such strongly damped phonons, it was typically a factor of 1.4 from the measured value, and mostly too low. None of those was a metal or a magnet, or held hydrogen."}, "notes": ["The crystal is taken as perfectly ordered, and any mixing of its elements on one kind of site, as in a solid solution, would usually lower the conductivity, and greatly if their masses differ widely.", "The conductivity is a mean over directions, for the perfect lattice as it is at 0 K, whether or not that survives to this temperature.", "The force constants were fitted to the forces in 40 randomly displaced supercells, with Born charges found by perturbation theory with PBEsol+U, on the crystal as relaxed in that, with a U of 3.5 eV on Fe.", "The strongest bonds set the cubic forces' share, which says little of a loosely held atom.", "The carriers' medians are weighted by the heat that each mode carries, and that of the free path needn't be the product of the other two. These medians follow whichever modes still carry the heat, so more scattering can raise them.", "Branches are counted from the lowest at each wavevector.", "The phonons' mesh has 390 wavevectors, and a listed mode's share of the heat is that of all its equivalent wavevectors together. The modes nearest Γ also stand for the longer waves that the mesh misses, so their shares, and those of the lowest frequencies, depend on the mesh.", "Tunnelling between branches is in the conductivity, and is left out of the shares of the heat and of the medians.", "An element's sites are numbered in the order in which the structure lists them.", "The heat capacity and the diffusivity too are the vibrations' alone.", "Wavevectors q are in the reciprocal axes of the conventional cell.", "The remaining notes are on the crystal's structure and ground state.", "In our tests on oxides, the gap in r²SCAN with a U missed measured ones by 0.5 eV on average, and was about as often too wide as too narrow.", "r²SCAN+U can choose the wrong magnetic order, or give one to a crystal that really has none."], "caution": "Some of these results are doubtful; see the notes after them.", "values": {"conductivity_W_per_m_K": 2.3, "conductivity_by_axis_W_per_m_K": {"a": 3.3, "b": 1.9, "c": 1.8}, "isotopically_pure_conductivity_W_per_m_K": 2.3, "conductivity_in_100_nm_grains_W_per_m_K": 2.1, "conductivity_by_axis_within_one_100_nm_grain_W_per_m_K": {"a": 3.0, "b": 1.6, "c": 1.5}, "frequency_below_which_heat_is_carried_in_100_nm_grains_cm-1": {"50%": 82, "90%": 289}, "percent_of_heat_by_the_lowest_three_branches_in_100_nm_grains": 49, "lattice_thermal_diffusivity_mm2_per_s": 0.8, "isochoric_heat_capacity_MJ_per_m3_K": 2.93, "heat_carriers": {"median_free_path_nm": 8.8, "median_speed_km_per_s": 2.9, "median_lifetime_ps": 2.9, "percent_of_heat_capacity_that_carries_half_the_heat": 0.85}, "frequency_below_which_heat_is_carried_cm-1": {"50%": 67, "90%": 259}, "percent_of_heat_by_frequency_cm-1": {"0 to 50": 32, "50 to 100": 31, "100 to 150": 15, "150 to 200": 8, "200 to 250": 4, "250 to 300": 2, "300 to 350": 2, "350 to 400": 2, "over 400": 4}, "percent_of_heat_by_branch": {"1": 19, "2": 23, "3": 14, "4": 5, "5": 5, "6": 2, "7 to 54": 31}, "modes_that_carry_the_most_heat": [{"branch": 2, "at": "q = (0, 0, 1/5)", "equivalent_wavevectors": 2, "frequency_cm-1": 22, "speed_km_per_s": 3.5, "lifetime_ps": 30, "percent_of_heat": 2.7}, {"branch": 3, "at": "q = (0, 0, 1/5)", "equivalent_wavevectors": 2, "frequency_cm-1": 36, "speed_km_per_s": 5.6, "lifetime_ps": 11, "percent_of_heat": 2.6}, {"branch": 1, "at": "q = (1/13, 0, 1/5)", "equivalent_wavevectors": 4, "frequency_cm-1": 35, "speed_km_per_s": 3.4, "lifetime_ps": 14, "percent_of_heat": 2.6}, {"branch": 3, "at": "q = (1/13, 0, 0)", "equivalent_wavevectors": 2, "frequency_cm-1": 55, "speed_km_per_s": 6.6, "lifetime_ps": 5.7, "percent_of_heat": 2.6}, {"branch": 2, "at": "q = (1/13, 0, 0)", "equivalent_wavevectors": 2, "frequency_cm-1": 30, "speed_km_per_s": 3.8, "lifetime_ps": 16, "percent_of_heat": 2.5}, {"branch": 2, "at": "q = (0, 1/3, 0)", "equivalent_wavevectors": 2, "frequency_cm-1": 30, "speed_km_per_s": 3.7, "lifetime_ps": 17, "percent_of_heat": 2.5}, {"branch": 2, "at": "q = (1/13, 0, 1/5)", "equivalent_wavevectors": 4, "frequency_cm-1": 37, "speed_km_per_s": 3.6, "lifetime_ps": 12, "percent_of_heat": 2.4}, {"branch": 3, "at": "q = (1/13, 0, 1/5)", "equivalent_wavevectors": 4, "frequency_cm-1": 63, "speed_km_per_s": 5.9, "lifetime_ps": 3.9, "percent_of_heat": 2.2}], "heat_capacity_weighted_anharmonic_linewidth_percent_of_frequency": 5.6, "cubic_forces_at_classical_thermal_displacements_percent_of_harmonic": 23, "four_phonon_percent_of_heat_carrying_phonons_scattering": 12, "tunnelling_percent_of_conductivity": 26}, "structure": {"cell": {"a": 3.279, "b": 13.932, "c": 10.551}, "sites": [["Sr", "4a", 0, 0.1182, 0], ["Sr", "4a", 0, 0.135, 0.4235], ["Fe", "4a", 0, 0.4924, 0.2361], ["Sc", "4a", 0, 0.2176, 0.7027], ["O", "4a", 0, 0.0567, 0.6726], ["O", "4a", 0, 0.2853, 0.0714], ["O", "4a", 0, 0.2986, 0.3311], ["O", "4a", 0, 0.3712, 0.7008], ["O", "4a", 0, 0.4991, 0.9124]], "relaxed_in": "r²SCAN+U (U = 2.5 eV on Fe)", "starting_structure": "a calculated one from the Alexandria database"}, "ground_state": {"method": "r²SCAN+U", "program": "dft", "energy_above_hull_meV_per_atom": 49, "magnetic_order": "antiferromagnetic"}, "notes_on_the_results": {"notes": ["The forces are those of the antiferromagnetic state that was calculated, at 0 K. Its spins then have less symmetry than the crystal, so the fit averages the force constants over their domains, and misses the harmonic forces by 0.3%. Heat that the spins carry is left out, and so is their scattering of phonons. That scattering would lower the lattice's part, above all where the spins are disordered. In our test at 300 K, MnF₂, MnO and MnTe, and NiO and Fe₂O₃ with a U, came out at 0.7 to 1.4 times their measured conductivities, but Cr₂O₃ at 3.4 times.", "The conductivity would be 10% higher without four-phonon scattering, and 1% lower in the relaxation-time approximation.", "Our own correction for the longest sound waves, which phono3py's mesh samples poorly, gives 11% of the conductivity.", "The grains' walls are taken to scatter every phonon. The conductivity in grains includes 0.60 W/(m K) of tunnelling, which was calculated again with the walls' scattering added to the modes' widths. The values by axis within one grain include tunnelling.", "Tunnelling isn't calculated again for the mean values without four-phonon scattering and with one isotope of each element, but is held at 0.60 W/(m K).", "By the fitted force constants, the lowest optical mode at Γ is 74 cm⁻¹, with 74% of its kinetic energy on Sr (43% on Sr2 and 31% on Sr1) and 13% on O; and the lowest mode of the waves that double the cell, at q = (0, 0, 1/2), is 51 cm⁻¹, moving the atoms mostly along a, with 55% of its kinetic energy on Sr (28% on Sr1 and 27% on Sr2), 19% on O, 13% on Fe and 13% on Sc. A mode can be low because its atoms are heavy, so these shares needn't show which atom is held most loosely.", "At 600 K its phonons are strongly damped. Heat then also shifts their frequencies, which is left out, and can change the value by a third or more.", "A separate calculation of its harmonic spectrum, by frozen waves, found no imaginary mode at its own wavevectors.", "The remaining notes are on the crystal's structure and ground state.", "The crystal's relaxation moved far from the starting structure."]}, "run_times": {"this_property": ["Drawing of randomly displaced supercells: 3 s on 4 vCPUs (AMD EPYC).", "r²SCAN+U single point, 44 runs (spin-polarised): from 21 s (108 atoms, 2 k-points) to 3.3 min (180 atoms, 6 k-points) on 16 vCPUs, summing to 35 min.", "PBEsol+U single point (36 atoms, 24 k-points, spin-polarised): 42 s on 4 vCPUs (AMD EPYC).", "PBEsol+U single point (36 atoms, 90 k-points, spin-polarised): 35 s on 16 vCPUs (AMD EPYC).", "PBEsol+U relaxation (36 atoms, 24 k-points, spin-polarised, 6 steps): 28 s on 16 vCPUs (AMD EPYC).", "PBEsol+U single point with band energies, 2 runs (36 atoms, 90 k-points, spin-polarised): 25 s (bands at 5 k-points) and 76 s (bands at 78 k-points) on 16 vCPUs (AMD EPYC).", "PBEsol+U DFPT permittivity and Born charges with their ground state (36 atoms, 32 k-points, further k-points of its own for the field's response, spin-polarised): 86 s on 16 vCPUs (AMD EPYC).", "phono3py and FourPhonon, phonon Boltzmann transport with three-phonon scattering and randomly sampled four-phonon processes, after a fit of force constants to given forces (18 atoms, 390 three-phonon q-points): 4.4 min on 16 vCPUs (AMD EPYC).", "Together these used 12 vCPU-hours."]}}